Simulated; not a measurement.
{"formula": "LuNi2Al3", "space_group": "P6/mmm", "property": "orbital make-up of the electronic states", "method": {"name": "r²SCAN, with Löwdin's projections of the states", "program": "our DFT code", "known_error": "In our tests on 61 crystals, our DFT code and VASP agreed within 0.05 eV on a centre and 1 point on a share nine times in ten, but another choice of orbitals often changes a share by 10 to 60% of itself, and typically moves a centre by 0.1 eV, or by 0.3 for an early metal's d and 0.7 for a metal's p."}, "notes": ["Our DFT code projects the states on free atoms' orbitals, made orthogonal by Löwdin's method, and our own script averages over energy, so counts and shares are approximate.", "A shell's centre is the mean energy of the middle 80% of its filled states, over all its element's atoms, and its marks are the means around their 10% and 90% points. Its count includes its share of the bonds, so a formally empty shell has one too.", "Energies are from the Fermi level, and states are counted down to −12 eV, or −17 for Lu 5d and Al 3p. A shell may have gaps between its marks, so its centre is a mean and needn't be a level. Weight in a distant band can pull a mark far out, and the centre too.", "Densities of states are of both spins, and are converged to about 5%, except beside narrow peaks and in dips. Those at the Fermi level are averaged over about 0.1 eV, so beside a steep edge they take in its tail.", "The rest of the states lies in shells that aren't named, such as most elements' outer s, or in no orbital, as between the atoms. Most metals' empty p shells aren't projected on, so their neighbours' counts and shares take in part of that weight.", "The d shell of Lu is wide enough to take in part of the neighbours' states, so its weight in the filled states and at the Fermi level can be too high.", "r²SCAN puts Lu's filled 4f levels too high, so their centre is too shallow.", "These states are calculated without spin–orbit coupling, which would split Lu 4f."], "caution": "The crystal's structure or ground state is in some doubt; see the notes after the results.", "structure": {"cell": {"a": 8.862, "c": 4.031}, "sites": [["Lu", "1a", 0, 0, 0], ["Lu", "2d", "1/3", "2/3", 0.5], ["Ni", "6l", 0.1808, 0.3616, 0], ["Al", "3f", 0.5, 0, 0], ["Al", "6k", 0.2985, 0, 0.5]], "relaxed_in": "r²SCAN", "starting_structure": "a calculated one from the Materials Project"}, "values": {"filled_shells": {"Lu 5d": {"electrons_per_atom": 2.2, "centre_eV": -2.8, "lower_mark_eV": -6.9, "upper_mark_eV": -0.4}, "Lu 4f": {"electrons_per_atom": 14.0, "centre_eV": -4.88, "lower_mark_eV": -5.0, "upper_mark_eV": -4.8}, "Ni 3d": {"electrons_per_atom": 8.9, "centre_eV": -2.31, "lower_mark_eV": -3.6, "upper_mark_eV": -1.2}, "Al 3p": {"electrons_per_atom": 2.4, "centre_eV": -3.65, "lower_mark_eV": -7.4, "upper_mark_eV": -0.8}}, "states_at_the_fermi_level_per_eV_per_atom": 0.37, "mean_states_per_eV_per_atom_in_ranges_from_the_fermi_level": {"−1.5 to 0 eV": 0.58, "−0.3 to 0 eV": 0.31, "0 to 0.3 eV": 0.47, "0 to 1.5 eV": 0.38}, "shares_at_the_fermi_level_percent": {"Ni 3d": 29, "Al 3p": 29, "Lu 5d": 26, "the rest": 17}, "states_at_the_fermi_level_per_eV_per_atom_of_its_element": {"Lu 5d": 0.57, "Lu 4f": 0.002, "Ni 3d": 0.32, "Al 3p": 0.21}}, "ground_state": {"method": "r²SCAN", "program": "our DFT code", "energy_above_hull_meV_per_atom": 2, "magnetic_order": "none"}, "notes_on_the_results": {"notes": ["Within 1.5 eV of the Fermi level the density of states, per eV and atom and averaged over about 0.1 eV, is highest (0.95) at the lower end of that range. Within 1.5 eV of the Fermi level it is lowest (0.27) at the upper end of that range.", "The remaining notes are on the crystal's structure and ground state.", "Learned potentials relaxed some other structures of this formula and put them higher, and DFT didn't calculate them, so one may still be lower."]}, "run_times": {"this_property": ["Our DFT code, r²SCAN single point with density of states (18 atoms, 225 k-points, 1,296-point k-mesh for the density of states): 27 s on 16 vCPUs (AMD EPYC)."]}}